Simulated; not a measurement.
{"material": "an amorphous solid of 31.2% In₂O₃, 31.2% Ga₂O₃, 37.5% ZnO by moles", "nominal_atomic_percent": {"Ga": 16.13, "In": 16.13, "O": 58.06, "Zn": 9.68}, "how_its_cells_were_made": "The learned potential PET-MAD-S 1.6 cooled 6 melts of about 99 atoms (starting temperature 3100 to 3700 K) at 68 to 82 K/ps, with its pressure corrected to DFT's, to 45% of their starting temperature, and then to 300 K in a few ps. VASP, in r²SCAN+rVV10 without spin, then relaxed each glass's atoms and volume at 0 K. Springs kept the hot anions from pairing. So fast a quench leaves more disorder than a real glass has, and the composition may really crystallise or unmix.", "cell": "Number 3 of 6. One cell's values scatter about the glass's.", "atoms_in_the_cell": {"Ga": 16, "In": 16, "O": 58, "Zn": 10}, "structure": {"method": "A learned potential's quench, last relaxed in r²SCAN+rVV10 by our DFT code.", "cubic_cell_side_angstrom": 10.891, "positions_angstrom": {"Ga": [[0.73, 4.62, 2.49], [8.08, 1.1, 3.75], [7.52, 8.3, 5.03], [3.04, 2.46, 3.03], [2.33, 9.19, 5.86], [7.25, 9.39, 10.8], [3.88, 4.33, 9.5], [1.92, 6.47, 10.69], [10.17, 8.91, 1.08], [6.45, 8.96, 7.63], [10.82, 2.18, 3.3], [7.25, 6.94, 2.2], [1.94, 1.35, 5.86], [5.76, 3.01, 4.28], [4.58, 8.37, 3.48], [8.29, 4.19, 8.9]], "In": [[5.31, 0.74, 1.86], [10.03, 10.28, 5.85], [6.89, 3.87, 1.46], [0.43, 3.72, 10.39], [4.71, 2.07, 7.67], [5.76, 5.45, 6.69], [9.74, 9.18, 8.95], [2.39, 6.11, 4.75], [3.62, 7.13, 8.12], [7.73, 1.12, 7.09], [9.32, 6.08, 0.27], [5.11, 0.18, 5.26], [9.39, 1.25, 0.64], [8.46, 4.65, 4.27], [10.43, 7.64, 3.87], [2.5, 9.86, 1.25]], "O": [[6.44, 7.95, 3.56], [5.94, 0.49, 8.33], [1.03, 2.22, 7.17], [3.61, 6.89, 3.23], [3.15, 1.24, 1.61], [0.37, 10.42, 9.61], [5.81, 5.73, 1.61], [4.02, 6.51, 6.18], [3.39, 5.33, 0.16], [6.83, 9.96, 6.09], [8.33, 5.31, 2.19], [8.98, 1.17, 5.34], [2.23, 3.24, 9.57], [9.19, 7.68, 2.09], [7.53, 4.92, 10.48], [3.06, 10.81, 10.23], [9.43, 0.04, 7.72], [8.8, 6.59, 4.9], [1.55, 1.81, 4.08], [7.66, 2.52, 8.62], [1.13, 10.58, 5.76], [9.6, 0.94, 2.69], [0.66, 9.49, 2.08], [6.13, 2.01, 6.0], [3.98, 9.32, 5.01], [2.44, 8.2, 10.77], [9.92, 4.93, 9.37], [7.79, 5.0, 7.32], [5.98, 10.69, 0.1], [3.49, 0.68, 6.67], [7.55, 2.87, 3.54], [2.18, 8.59, 7.6], [7.04, 7.69, 0.47], [5.1, 5.76, 8.92], [5.18, 2.92, 2.32], [7.65, 9.06, 9.02], [10.17, 2.11, 9.91], [10.03, 7.94, 7.29], [4.32, 9.69, 2.23], [0.84, 6.23, 3.26], [6.25, 4.72, 4.8], [0.55, 5.48, 0.7], [10.26, 7.81, 10.47], [1.21, 7.92, 5.18], [3.91, 3.95, 7.52], [4.16, 2.0, 4.42], [2.58, 4.24, 2.97], [1.92, 6.08, 8.86], [7.44, 1.98, 0.79], [6.47, 0.26, 3.53], [4.93, 8.67, 8.57], [9.07, 9.17, 4.48], [6.88, 7.44, 6.6], [4.79, 2.67, 9.87], [0.41, 2.92, 1.58], [10.36, 3.86, 3.85], [8.89, 10.12, 0.4], [1.22, 5.31, 6.27]], "Zn": [[6.56, 1.66, 9.97], [8.75, 6.59, 6.94], [5.97, 6.25, 10.55], [0.14, 1.11, 8.48], [3.95, 5.39, 2.04], [4.72, 10.32, 9.49], [3.08, 1.82, 10.62], [1.86, 3.97, 7.43], [1.96, 9.47, 9.28], [0.78, 6.91, 7.27]]}}, "density": {"method": "The volume that VASP's r²SCAN+rVV10 gave after the learned potential's quench.", "known_error": "It was 4% from the measured density (root mean square) in 45 oxide glasses and dense films.", "g_per_cm3": 5.83}, "thermal_conductivity": {"method": "Calculated by the harmonic theory of Allen and Feldman, in r²SCAN+rVV10 without spin, by our plane-wave PAW DFT code. That relaxed the cell's atoms again at its volume, to 0.003 eV/Å, and found its force constants by perturbation theory, at 500 eV and Γ. They were interpolated to 4×4×4 wavevectors, with the long-ranged forces of the Born charges. A mode's diffusivity sums its couplings to the others by the heat flux, and we gave that sum's delta function a Gaussian's standard deviation of 1 meV, which is four spacings of the lower half of the modes. The modes have Bose–Einstein statistics, and the structure is frozen at every temperature. Anharmonicity, the long free paths of sound waves, any electrons' heat and a film's interfaces are left out.", "known_error": "It usually reads low, and it failed its check on films. For about 55 bulk oxide glasses at room temperature, it gave a median 0.8 of the measured value, and 0.65 to 1.1 for eight in ten. About a quarter of those were measured as diffusivities, which we multiplied by our own heat capacities. For 19 oxide and nitride films the median was 0.8 too, but that range was 0.5 to 1.6, and it predicted the changes between one laboratory's films no better than assuming none. In–Zn and In–Ga–Zn oxides read 0.45 to 0.75, and no oxide of Hf or Zr could be checked. Other temperatures are nearly unchecked, and the cold values can be much lower still, as Si₃N₄'s was at 100 K.", "at_300_k_w_per_m_k": 0.747, "along_x_y_and_z_at_300_k_w_per_m_k": [0.756, 0.765, 0.72], "by_temperature_w_per_m_k": {"100 K": 0.448, "150 K": 0.57, "200 K": 0.652, "250 K": 0.708, "300 K": 0.747, "400 K": 0.795, "500 K": 0.821, "600 K": 0.837}}, "dielectric_response": {"method": "Perturbation theory in r²SCAN+rVV10 by our DFT code, on a shifted 2×2×2 mesh, with the ions' part from the harmonic modes at Γ. One soft mode can dominate that part in a cell.", "known_error": "These weren't themselves checked against measurements. In 356 oxide cells both constants were a median 2% above those of a method in VASP, whose static constant erred by about 25% against measured oxides. That one was 1.6 to 1.8 times too high for five of nine films with much La or Zr, and only 0.4 to 0.6 of the four highest measured constants, those of Nb₂O₅, SrTa₂O₆, LaLuO₃ and a bismuth borate.", "electronic_dielectric_constant": 4.01, "static_dielectric_constant": 13.3, "mean_born_charges_e": {"Ga": 2.91, "In": 3.17, "O": -2.03, "Zn": 2.07}}, "run_times": ["r²SCAN+rVV10 relaxation, perturbation theory with a field and Allen–Feldman sums in our DFT code (100 atoms): 719 s on 16 vCPUs (AMD EPYC)."]}